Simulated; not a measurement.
{"material": "monolayer SnO on Ta(110)", "family": "contacts to monolayer semiconductors", "design": {"channel": "SnO", "contact": "Ta", "face": null}, "system": "monolayer SnO on Ta(110)", "channel": "SnO", "contact": "Ta", "contact_structure": "bcc", "contact_face": "(110)", "method": "One unstrained sheet on a slab of the contact, relaxed in r²SCAN+rVV10 by our DFT code, with 0.1 eV of Gaussian smearing, from a structure that the learned potential PET-MAD had chosen and relaxed. The free sheet's HSE06 band edges, with spin–orbit shifts from r²SCAN in VASP, are placed by the electrostatic potential at the sheet's innermost atoms. The values are the cells' weighted mean.", "check_against_measurements": {"summary": "Against published spectra of 18 monolayers on clean conductors (such as those of Bruix et al.), hole barriers were 0.20 eV off (root mean square, and 0.64 at worst), and the change from one channel to another 0.13 eV off, while three monolayer transistors' electron barriers (Xing et al. and Liu et al.) were 0.16 to 0.63 eV under the calculated ones. The change from one contact to another is much less sure: in those spectra it was 0.23 eV off, no better than predicting no change (0.20), and in devices, mostly of thicker flakes that were calculated as one sheet, it was 0.34 eV off against 0.42, a gain that rests on one laboratory's series, with only 5 of 14 large calculated changes measured at half their size or more. One more measured contact gave no result, as its relaxation didn't settle. A later comparison, with one spectrum each of MoSSe, WSSe, PtTe₂, phosphorene, arsenene and PbI₂ (such as that of Sakano et al.), was worse: their hole barriers were 0.38 eV off (0.73 for phosphorene), and a change of channel 0.41 eV, against 0.73 for predicting none. Beyond those, only the dichalcogenides of Mo and W, PtSe₂, InSe and GaSe were compared. The other properties, the metallic compounds and most of the other contacts weren't.", "properties": {"electron barrier": {"bar": "missed, with an error of 0.23 eV in a change of contact in spectra, against 0.20 for predicting no change, though it met the bar in devices and, over all the spectra, for a change of channel", "least_change_taken_as_resolved": "0.45 eV"}, "hole barrier": {"bar": "missed, with an error of 0.23 eV in a change of contact in spectra, against 0.20 for predicting no change, though it met the bar in devices and, over all the spectra, for a change of channel", "least_change_taken_as_resolved": "0.45 eV"}}, "failed": {"a barrier's change between two contacts, against spectra": "an error in a change of 0.23 eV, against a bar of 0.40 and 0.20 for predicting no change, though it beat that against devices"}}, "limits": "This is an ideal, clean and static contact to an undoped sheet, unlike a metal that is evaporated straight onto one. The free sheet's edges are moved rigidly, which leaves out the contact's screening of the gap and the mixing of their states. Barriers read from transistors can be far lower. Only pure Fe, Co and Ni have spin, and no charge density wave is looked for, though a contact's free top layer can relax into one. The sheet can shift one thin slab's work function by up to about 0.3 eV.", "caution": "Some of these results are doubtful; see the notes after them.", "definitions": "The electron barrier is the sheet's conduction edge less the Fermi level, and the hole barrier the Fermi level less its valence edge. The spacing is between the two facing planes of atoms. The work of separation parts the two without letting either relax.", "free_sheet": {"structure": "litharge type", "lattice_A": [3.755, 3.755], "ionisation_energy_eV": 6.131, "electron_affinity_eV": 2.143}, "values": {"electron_barrier_eV": 1.536, "hole_barrier_eV": 2.452, "work_function_of_slab_underside_eV": 4.972, "vacuum_level_change_on_adding_sheet_eV": -1.171, "rigid_work_of_separation_J_per_m2": 1.662, "spacing_between_outer_planes_A": 2.479}, "cells": [{"contact_thickness": "4 planes", "contact_strains": [0.009, -0.0205], "area_A2": 98.69, "weight": 0.5, "values": {"electron_barrier_eV": 1.525, "hole_barrier_eV": 2.463, "work_function_of_slab_underside_eV": 4.957, "vacuum_level_change_on_adding_sheet_eV": -1.168, "rigid_work_of_separation_J_per_m2": 1.638, "spacing_between_outer_planes_A": 2.481}, "largest_force_eV_per_A": 0.031, "structure_from_learned_potential": {"cell_A": [[3.755, 7.51, 0.0], [-11.265, 3.755, 0.0], [0.0, 0.0, 25.802]], "symbols": ["Sn", "Sn", "O", "O", "Sn", "Sn", "O", "O", "Sn", "Sn", "O", "O", "Sn", "Sn", "O", "O", "Sn", "Sn", "O", "O", "Sn", "Sn", "O", "O", "Sn", "Sn", "O", "O", "Ta", "Ta", "Ta", "Ta", "Ta", "Ta", "Ta", "Ta", "Ta", "Ta", "Ta", "Ta", "Ta", "Ta", "Ta", "Ta", "Ta", "Ta", "Ta", "Ta", "Ta", "Ta", "Ta", "Ta", "Ta", "Ta", "Ta", "Ta", "Ta", "Ta", "Ta", "Ta", "Ta", "Ta", "Ta", "Ta", "Ta", "Ta", "Ta", "Ta", "Ta", "Ta", "Ta", "Ta", "Ta", "Ta", "Ta", "Ta", "Ta", "Ta", "Ta", "Ta"], "positions_A": [[-12.738, 10.855, 18.793], [-10.892, 12.76, 16.492], [-12.742, 12.734, 17.641], [-10.869, 10.873, 17.641], [-12.768, 14.634, 18.793], [-10.906, 16.571, 16.42], [-12.795, 16.532, 17.633], [-10.915, 14.656, 17.629], [-9.015, 10.884, 18.794], [-7.138, 12.78, 16.407], [-9.032, 12.781, 17.624], [-7.149, 10.908, 17.607], [-9.028, 14.652, 18.784], [-7.121, 16.446, 16.428], [-9.005, 16.506, 17.604], [-7.115, 14.611, 17.618], [-5.276, 7.146, 18.792], [-3.355, 8.946, 16.399], [-5.268, 9.009, 17.591], [-3.38, 7.132, 17.626], [-5.243, 10.864, 18.773], [-3.385, 12.733, 16.482], [-5.231, 12.742, 17.637], [-3.352, 10.85, 17.595], [-5.239, 14.629, 18.802], [-3.388, 16.554, 16.461], [-5.246, 16.51, 17.631], [-3.389, 14.645, 17.648], [-6.658, 2.943, 13.944], [-8.688, 4.957, 13.974], [0.03, -0.053, 13.969], [-1.983, 1.972, 13.962], [-4.028, 3.992, 13.932], [-6.032, 6.047, 13.944], [-8.105, 8.081, 13.933], [0.566, 3.212, 13.977], [-1.444, 5.21, 13.971], [-3.453, 7.2, 13.981], [-5.464, 9.2, 13.966], [1.161, 6.396, 13.925], [-0.901, 8.413, 13.961], [-3.177, 8.81, 11.648], [-8.954, 3.322, 11.648], [-7.799, 9.676, 11.648], [1.444, 7.943, 11.648], [-4.332, 2.455, 11.648], [-6.354, 4.477, 11.648], [-8.376, 6.499, 11.648], [0.289, 1.589, 11.648], [-1.733, 3.61, 11.648], [-3.755, 5.632, 11.648], [-5.777, 7.654, 11.648], [0.866, 4.766, 11.648], [-1.155, 6.788, 11.648], [-3.466, 7.221, 9.241], [-5.488, 9.243, 9.241], [-8.087, 8.087, 9.241], [1.155, 6.354, 9.241], [-0.866, 8.376, 9.241], [-6.643, 2.888, 9.241], [-8.665, 4.91, 9.241], [0.0, 0.0, 9.241], [-2.022, 2.022, 9.241], [-4.044, 4.044, 9.241], [-6.066, 6.066, 9.241], [0.578, 3.177, 9.241], [-1.444, 5.199, 9.241], [-3.755, 5.632, 7.0], [-5.777, 7.654, 7.0], [-8.376, 6.499, 7.0], [0.866, 4.766, 7.0], [-1.155, 6.788, 7.0], [-3.177, 8.81, 7.0], [-8.954, 3.322, 7.0], [-7.799, 9.676, 7.0], [1.444, 7.943, 7.0], [-4.332, 2.455, 7.0], [-6.354, 4.477, 7.0], [0.289, 1.589, 7.0], [-1.733, 3.61, 7.0]]}, "structure_after_dft": {"cell_A": [[3.755, 7.51, 0.0], [-11.265, 3.755, 0.0], [0.0, 0.0, 25.802]], "symbols": ["Sn", "Sn", "O", "O", "Sn", "Sn", "O", "O", "Sn", "Sn", "O", "O", "Sn", "Sn", "O", "O", "Sn", "Sn", "O", "O", "Sn", "Sn", "O", "O", "Sn", "Sn", "O", "O", "Ta", "Ta", "Ta", "Ta", "Ta", "Ta", "Ta", "Ta", "Ta", "Ta", "Ta", "Ta", "Ta", "Ta", "Ta", "Ta", "Ta", "Ta", "Ta", "Ta", "Ta", "Ta", "Ta", "Ta", "Ta", "Ta", "Ta", "Ta", "Ta", "Ta", "Ta", "Ta", "Ta", "Ta", "Ta", "Ta", "Ta", "Ta", "Ta", "Ta", "Ta", "Ta", "Ta", "Ta", "Ta", "Ta", "Ta", "Ta", "Ta", "Ta", "Ta", "Ta"], "positions_A": [[-12.759, 10.851, 18.759], [-10.887, 12.758, 16.494], [-12.742, 12.724, 17.617], [-10.859, 10.862, 17.641], [-12.764, 14.624, 18.791], [-10.911, 16.547, 16.394], [-12.772, 16.531, 17.64], [-10.914, 14.656, 17.623], [-9.001, 10.896, 18.791], [-7.14, 12.768, 16.339], [-9.028, 12.787, 17.601], [-7.159, 10.906, 17.571], [-9.009, 14.652, 18.75], [-7.101, 16.473, 16.42], [-9.0, 16.505, 17.556], [-7.109, 14.61, 17.546], [-5.245, 7.152, 18.778], [-3.351, 8.974, 16.35], [-5.266, 9.019, 17.571], [-3.382, 7.132, 17.54], [-5.249, 10.873, 18.744], [-3.36, 12.739, 16.482], [-5.23, 12.729, 17.578], [-3.339, 10.85, 17.586], [-5.258, 14.602, 18.784], [-3.392, 16.532, 16.469], [-5.246, 16.498, 17.651], [-3.379, 14.636, 17.666], [-6.654, 2.956, 13.928], [-8.701, 4.962, 13.958], [0.014, -0.068, 13.923], [-1.984, 1.964, 13.954], [-4.045, 3.994, 13.932], [-6.043, 6.036, 13.946], [-8.105, 8.099, 13.942], [0.567, 3.223, 13.914], [-1.451, 5.208, 13.964], [-3.46, 7.194, 13.911], [-5.459, 9.202, 13.962], [1.162, 6.386, 13.935], [-0.902, 8.43, 13.951], [-3.177, 8.81, 11.627], [-8.954, 3.322, 11.627], [-7.799, 9.676, 11.627], [1.444, 7.943, 11.627], [-4.332, 2.455, 11.627], [-6.354, 4.477, 11.627], [-8.376, 6.499, 11.627], [0.289, 1.589, 11.627], [-1.733, 3.61, 11.627], [-3.755, 5.632, 11.627], [-5.777, 7.654, 11.627], [0.866, 4.766, 11.627], [-1.155, 6.788, 11.627], [-3.466, 7.221, 9.292], [-5.488, 9.243, 9.292], [-8.087, 8.087, 9.292], [1.155, 6.354, 9.292], [-0.866, 8.376, 9.292], [-6.643, 2.888, 9.292], [-8.665, 4.91, 9.292], [0.0, 0.0, 9.292], [-2.022, 2.022, 9.292], [-4.044, 4.044, 9.292], [-6.066, 6.066, 9.292], [0.578, 3.177, 9.292], [-1.444, 5.199, 9.292], [-3.755, 5.632, 7.03], [-5.777, 7.654, 7.03], [-8.376, 6.499, 7.03], [0.866, 4.766, 7.03], [-1.155, 6.788, 7.03], [-3.177, 8.81, 7.03], [-8.954, 3.322, 7.03], [-7.799, 9.676, 7.03], [1.444, 7.943, 7.03], [-4.332, 2.455, 7.03], [-6.354, 4.477, 7.03], [0.289, 1.589, 7.03], [-1.733, 3.61, 7.03]]}}, {"contact_thickness": "5 planes", "contact_strains": [0.009, -0.0205], "area_A2": 98.69, "weight": 0.5, "values": {"electron_barrier_eV": 1.547, "hole_barrier_eV": 2.442, "work_function_of_slab_underside_eV": 4.987, "vacuum_level_change_on_adding_sheet_eV": -1.175, "rigid_work_of_separation_J_per_m2": 1.687, "spacing_between_outer_planes_A": 2.478}, "largest_force_eV_per_A": 0.035, "structure_from_learned_potential": {"cell_A": [[3.755, 7.51, 0.0], [-11.265, 3.755, 0.0], [0.0, 0.0, 28.161]], "symbols": ["Sn", "Sn", "O", "O", "Sn", "Sn", "O", "O", "Sn", "Sn", "O", "O", "Sn", "Sn", "O", "O", "Sn", "Sn", "O", "O", "Sn", "Sn", "O", "O", "Sn", "Sn", "O", "O", "Ta", "Ta", "Ta", "Ta", "Ta", "Ta", "Ta", "Ta", "Ta", "Ta", "Ta", "Ta", "Ta", "Ta", "Ta", "Ta", "Ta", "Ta", "Ta", "Ta", "Ta", "Ta", "Ta", "Ta", "Ta", "Ta", "Ta", "Ta", "Ta", "Ta", "Ta", "Ta", "Ta", "Ta", "Ta", "Ta", "Ta", "Ta", "Ta", "Ta", "Ta", "Ta", "Ta", "Ta", "Ta", "Ta", "Ta", "Ta", "Ta", "Ta", "Ta", "Ta", "Ta", "Ta", "Ta", "Ta", "Ta", "Ta", "Ta", "Ta", "Ta", "Ta", "Ta", "Ta", "Ta"], "positions_A": [[-16.542, 10.9, 21.151], [-14.62, 12.701, 18.758], [-16.532, 12.763, 19.95], [-14.646, 10.886, 19.986], [-16.508, 14.618, 21.132], [-14.65, 16.487, 18.841], [-16.497, 16.496, 19.995], [-14.618, 14.605, 19.954], [-12.739, 10.855, 21.152], [-10.892, 12.759, 18.852], [-12.743, 12.733, 19.999], [-10.87, 10.872, 20.0], [-12.769, 14.633, 21.152], [-10.906, 16.57, 18.781], [-12.795, 16.531, 19.991], [-10.915, 14.654, 19.988], [-8.994, 7.118, 21.161], [-7.144, 9.044, 18.82], [-9.002, 8.999, 19.991], [-7.144, 7.134, 20.005], [-9.016, 10.884, 21.153], [-7.139, 12.78, 18.767], [-9.032, 12.78, 19.983], [-7.15, 10.907, 19.967], [-9.029, 14.65, 21.144], [-7.122, 16.446, 18.79], [-9.006, 16.505, 19.964], [-7.116, 14.61, 19.978], [-6.658, 2.944, 16.304], [-8.69, 4.957, 16.334], [0.03, -0.055, 16.328], [-1.983, 1.972, 16.322], [-4.029, 3.99, 16.292], [-6.032, 6.047, 16.304], [-8.106, 8.079, 16.293], [0.566, 3.212, 16.337], [-1.444, 5.21, 16.331], [-3.453, 7.199, 16.342], [-5.464, 9.199, 16.325], [1.162, 6.396, 16.285], [-0.902, 8.412, 16.321], [-3.177, 8.81, 14.014], [-8.954, 3.322, 14.014], [-7.799, 9.676, 14.014], [1.444, 7.943, 14.014], [-4.332, 2.455, 14.014], [-6.354, 4.477, 14.014], [-8.376, 6.499, 14.014], [0.289, 1.589, 14.014], [-1.733, 3.61, 14.014], [-3.755, 5.632, 14.014], [-5.777, 7.654, 14.014], [0.866, 4.766, 14.014], [-1.155, 6.788, 14.014], [-3.466, 7.221, 11.636], [-5.488, 9.243, 11.636], [-8.087, 8.087, 11.636], [1.155, 6.354, 11.636], [-0.866, 8.376, 11.636], [-6.643, 2.888, 11.636], [-8.665, 4.91, 11.636], [0.0, 0.0, 11.636], [-2.022, 2.022, 11.636], [-4.044, 4.044, 11.636], [-6.066, 6.066, 11.636], [0.578, 3.177, 11.636], [-1.444, 5.199, 11.636], [-3.755, 5.632, 9.234], [-5.777, 7.654, 9.234], [-8.376, 6.499, 9.234], [0.866, 4.766, 9.234], [-1.155, 6.788, 9.234], [-3.177, 8.81, 9.234], [-8.954, 3.322, 9.234], [-7.799, 9.676, 9.234], [1.444, 7.943, 9.234], [-4.332, 2.455, 9.234], [-6.354, 4.477, 9.234], [0.289, 1.589, 9.234], [-1.733, 3.61, 9.234], [-4.044, 4.044, 7.0], [-6.066, 6.066, 7.0], [-8.665, 4.91, 7.0], [0.578, 3.177, 7.0], [-1.444, 5.199, 7.0], [-3.466, 7.221, 7.0], [-5.488, 9.243, 7.0], [-8.087, 8.087, 7.0], [1.155, 6.354, 7.0], [-0.866, 8.376, 7.0], [-6.643, 2.888, 7.0], [0.0, 0.0, 7.0], [-2.022, 2.022, 7.0]]}, "structure_after_dft": {"cell_A": [[3.755, 7.51, 0.0], [-11.265, 3.755, 0.0], [0.0, 0.0, 28.161]], "symbols": ["Sn", "Sn", "O", "O", "Sn", "Sn", "O", "O", "Sn", "Sn", "O", "O", "Sn", "Sn", "O", "O", "Sn", "Sn", "O", "O", "Sn", "Sn", "O", "O", "Sn", "Sn", "O", "O", "Ta", "Ta", "Ta", "Ta", "Ta", "Ta", "Ta", "Ta", "Ta", "Ta", "Ta", "Ta", "Ta", "Ta", "Ta", "Ta", "Ta", "Ta", "Ta", "Ta", "Ta", "Ta", "Ta", "Ta", "Ta", "Ta", "Ta", "Ta", "Ta", "Ta", "Ta", "Ta", "Ta", "Ta", "Ta", "Ta", "Ta", "Ta", "Ta", "Ta", "Ta", "Ta", "Ta", "Ta", "Ta", "Ta", "Ta", "Ta", "Ta", "Ta", "Ta", "Ta", "Ta", "Ta", "Ta", "Ta", "Ta", "Ta", "Ta", "Ta", "Ta", "Ta", "Ta", "Ta", "Ta"], "positions_A": [[-16.518, 10.912, 21.132], [-14.612, 12.718, 18.701], [-16.536, 12.776, 19.916], [-14.648, 10.887, 19.912], [-16.512, 14.626, 21.088], [-14.621, 16.492, 18.83], [-16.489, 16.478, 19.925], [-14.598, 14.594, 19.928], [-12.75, 10.846, 21.111], [-10.888, 12.758, 18.839], [-12.733, 12.715, 19.967], [-10.852, 10.854, 19.982], [-12.764, 14.621, 21.138], [-10.919, 16.559, 18.747], [-12.779, 16.536, 19.996], [-10.922, 14.665, 19.962], [-9.008, 7.088, 21.138], [-7.152, 9.024, 18.819], [-8.998, 8.986, 20.01], [-7.136, 7.128, 20.01], [-9.002, 10.899, 21.139], [-7.142, 12.773, 18.69], [-9.036, 12.796, 19.948], [-7.164, 10.913, 19.919], [-9.017, 14.656, 21.1], [-7.094, 16.464, 18.774], [-8.999, 16.504, 19.903], [-7.107, 14.607, 19.911], [-6.651, 2.964, 16.285], [-8.708, 4.965, 16.306], [0.01, -0.075, 16.281], [-1.975, 1.963, 16.301], [-4.048, 3.987, 16.288], [-6.036, 6.04, 16.297], [-8.111, 8.094, 16.294], [0.57, 3.226, 16.279], [-1.452, 5.208, 16.313], [-3.462, 7.193, 16.278], [-5.453, 9.199, 16.31], [1.166, 6.393, 16.29], [-0.91, 8.429, 16.299], [-3.177, 8.81, 13.992], [-8.954, 3.322, 13.992], [-7.799, 9.676, 13.992], [1.444, 7.943, 13.992], [-4.332, 2.455, 13.992], [-6.354, 4.477, 13.992], [-8.376, 6.499, 13.992], [0.289, 1.589, 13.992], [-1.733, 3.61, 13.992], [-3.755, 5.632, 13.992], [-5.777, 7.654, 13.992], [0.866, 4.766, 13.992], [-1.155, 6.788, 13.992], [-3.466, 7.221, 11.647], [-5.488, 9.243, 11.647], [-8.087, 8.087, 11.647], [1.155, 6.354, 11.647], [-0.866, 8.376, 11.647], [-6.643, 2.888, 11.647], [-8.665, 4.91, 11.647], [0.0, 0.0, 11.647], [-2.022, 2.022, 11.647], [-4.044, 4.044, 11.647], [-6.066, 6.066, 11.647], [0.578, 3.177, 11.647], [-1.444, 5.199, 11.647], [-3.755, 5.632, 9.294], [-5.777, 7.654, 9.294], [-8.376, 6.499, 9.294], [0.866, 4.766, 9.294], [-1.155, 6.788, 9.294], [-3.177, 8.81, 9.294], [-8.954, 3.322, 9.294], [-7.799, 9.676, 9.294], [1.444, 7.943, 9.294], [-4.332, 2.455, 9.294], [-6.354, 4.477, 9.294], [0.289, 1.589, 9.294], [-1.733, 3.61, 9.294], [-4.044, 4.044, 7.034], [-6.066, 6.066, 7.034], [-8.665, 4.91, 7.034], [0.578, 3.177, 7.034], [-1.444, 5.199, 7.034], [-3.466, 7.221, 7.034], [-5.488, 9.243, 7.034], [-8.087, 8.087, 7.034], [1.155, 6.354, 7.034], [-0.866, 8.376, 7.034], [-6.643, 2.888, 7.034], [0.0, 0.0, 7.034], [-2.022, 2.022, 7.034]]}}], "notes_on_the_results": {"notes": ["the sheet is chemically bound, by over 1 J/m², so mixed states may lie in its gap, and the barriers only say where the free sheet's edges would lie"]}, "run_times": ["starting structure from the learned potential PET-MAD, 2 runs (80 to 93 atoms): 37 to 39 s each on 16 vCPUs (Intel Xeon).", "r²SCAN+rVV10 relaxation in our DFT code, 2 runs (80 to 93 atoms): 332 to 523 s each on 16 vCPUs (AMD EPYC, Intel Xeon).", "r²SCAN+rVV10 single point in our DFT code, 2 runs (80 to 93 atoms): 131 to 187 s each on 60 vCPUs (AMD EPYC, Intel Xeon).", "r²SCAN+rVV10 single points on the whole and its two parts in our DFT code, 2 runs (80 to 93 atoms): 163 to 173 s each on 16 vCPUs (AMD EPYC)."]}